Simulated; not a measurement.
{"material": "P4/nmm InBi(001) on P6₃/mmc Dy(10-10)", "family": "joints between two conductors", "design": {"substrate": "Dy", "film": "InBi", "fit": 1}, "method": "One abrupt interface between two stoichiometric slabs in vacuum, at 0 K, with the film strained to the substrate. Indices are on the axes of each space group's standard setting. Each crystal was relaxed beforehand in r²SCAN+rVV10 in VASP. The learned potential PET-MAD ranked its faces and endings, and with D3 chose the arrangement, and but for magnetic metals and some other magnets set the film's thinning and inner displacements and each slab's far face, which DFT holds as they are. r²SCAN+rVV10 in our DFT code (PAW, 480 eV, dipole correction) relaxed up to 6 Å on each side of the interface, and the same atoms of each slab alone, for up to three pairs of endings. The values are those of the pair with the highest work of separation less the cost of its two cuts, which is the potential's less what the bare slabs gain in DFT.", "check_against_measurements": {"summary": "The works were compared with published values for 30 pairs. The 6 pairs of solid elements, whose values rest on estimated surface energies, were 0.27 J/m² off (root mean square), but the 24 of a metal on a carbide, nitride or boride, mostly measured as liquid drops and then raised by 28% (the median by which the solid metals' calculated surface energies exceed their liquids' measured surface tensions), were 1.3 J/m² too high on average, and their differences hardly beat predicting none (1.15 against 1.26 J/m²). The work functions of 41 faces, nearly all of elements, were 0.31 eV off, and 0.11 eV too low on average. Works between other compounds, and the distance, are unchecked. About a fifth of the library was added after this comparison: most of its magnets, ordered alloys and semimetals, every crystal of over 24 atoms, and those with Pr, Nd or a noble gas.", "properties": {"work of separation": {"bar": "missed, with an error in a change of 1.18 J/m², against a bar of 0.45 and 1.44 for predicting no change", "least_change_taken_as_resolved": "1.45 J/m²"}, "contact potential": {"bar": "missed, with an error in a change of 0.41 eV, against a bar of 0.30 and 0.82 for predicting no change", "least_change_taken_as_resolved": "0.45 eV"}}}, "known_limit": "Where our DFT code holds a lanthanide's 4f shell in the core, it uses pslibrary's PAW files with an added f projector. That projector was set by agreement with VASP, so a repeat in VASP isn't wholly independent.", "warnings": ["The 4f electrons of Dy are held in the core, as for a trivalent atom, by pslibrary's PAW files with an added f projector that was set by agreement with VASP.", "Nothing tests how far the two crystals would react in time, or whether this interface could be grown. Other faces, endings or oxygen contents can give very different values."], "caution": "Some of these results are doubtful; see the notes after them.", "substrate": {"formula": "Dy", "space_group": "P6_3/mmc", "lattice_lengths_A": [3.62, 3.62, 5.563], "face": "(10-10)", "cells_in_the_ending": 1, "outer_planes_before_relaxing": "Dy, Dy at 1.0 Å", "bare_work_function_eV": 3.47}, "film": {"formula": "InBi", "space_group": "P4/nmm", "lattice_lengths_A": [4.867, 4.867, 5.165], "face": "(001)", "cells_in_the_ending": 1, "outer_planes_before_relaxing": "Bi, In₂ at 1.9 Å", "on_the_relaxed_bare_face": "each element's outermost atom lies at a depth of 0.0 Å for Bi and 1.8 Å for In", "note": "The lattice lengths are the unstrained crystal's, and the bare levels the strained film's.", "bare_work_function_eV": 4.51}, "fit": "5 cells of InBi(001) on 6 of Dy(10-10), with [2-10] along [1-210], in 120.8 Å² and 108 atoms; the film is strained by +2.2% and −0.2% in the plane and −2.3% along its normal", "values": {"work_of_separation_J_per_m2": 1.96, "shortest_distance_across_A": 2.93, "contact_potential_eV": 1.04}, "standard_errors": {}, "definitions": {"work_of_separation_J_per_m2": "The energy to part the interface into two relaxed slabs, with the film still strained.", "shortest_distance_across_A": "The shortest distance between an atom of the substrate and one of the film.", "contact_potential_eV": "The film's work function less the substrate's, on the bare faces that join."}, "search": ["the learned potential PET-MAD, with D3's dispersion, relaxed 32 placings, and has a work of separation of 2.06 J/m² for this one", "Dy ends, before relaxing and in one cell of its face, in Dy, Dy at 1.0 Å", "InBi ends, before relaxing and in one cell of its face, in Bi, In₂ at 1.9 Å", "the potential has no spin, and was given Y in place of Dy"], "other_endings": [], "bonding": "shortest distance across 2.93 Å (Bi–Dy, the film's atom first); contacts within 1.17 times their covalent radii and 0.7 Å of both atoms' shortest: Bi–Dy 17.4 per nm² at 2.93–3.63 Å, In–Dy 9.9 per nm² at 3.13–3.56 Å", "structure": {"cell_A": [[10.86, 0.0, 0.0], [0.0, 11.127, 0.0], [0.0, 0.0, 40.32]], "symbols": "Dy Dy Dy Dy Dy Dy Dy Dy Dy Dy Dy Dy Dy Dy Dy Dy Dy Dy Dy Dy Dy Dy Dy Dy Dy Dy Dy Dy Dy Dy Dy Dy Dy Dy Dy Dy Dy Dy Dy Dy Dy Dy Dy Dy Dy Dy Dy Dy Bi In In Bi Bi In In Bi Bi In In Bi Bi In In Bi Bi In In Bi Bi In In Bi Bi In In Bi Bi In In Bi Bi In In Bi Bi In In Bi Bi In In Bi Bi In In Bi Bi In In Bi Bi In In Bi Bi In In Bi", "substrate_atoms": 48, "positions_from_the_learned_potential_A": [[1.8, 4.17, 7.07], [3.6, 1.39, 8.18], [3.61, 4.17, 10.15], [1.81, 1.39, 11.24], [1.8, 4.17, 13.29], [10.84, 1.4, 14.44], [3.55, 4.27, 17.17], [1.81, 1.04, 17.88], [1.8, 9.73, 7.07], [3.6, 6.95, 8.18], [3.61, 9.73, 10.15], [1.81, 6.95, 11.24], [1.85, 9.76, 13.26], [0.02, 6.92, 14.44], [3.66, 9.72, 16.21], [1.71, 7.41, 18.28], [5.42, 4.17, 7.07], [7.22, 1.39, 8.18], [7.23, 4.17, 10.15], [5.43, 1.39, 11.24], [5.43, 4.18, 13.35], [3.58, 1.57, 14.65], [7.15, 4.16, 16.17], [5.4, 1.41, 17.79], [5.42, 9.73, 7.07], [7.22, 6.95, 8.18], [7.23, 9.73, 10.15], [5.43, 6.95, 11.24], [5.42, 9.74, 13.37], [3.56, 6.81, 14.64], [7.38, 9.78, 17.01], [5.45, 7.1, 17.89], [9.04, 4.17, 7.07], [10.84, 1.39, 8.18], [10.85, 4.17, 10.15], [9.05, 1.39, 11.24], [9.04, 4.19, 13.31], [7.28, 1.25, 14.58], [0.14, 4.14, 16.27], [9.03, 1.69, 17.98], [9.04, 9.73, 7.07], [10.84, 6.95, 8.18], [10.85, 9.73, 10.15], [9.05, 6.95, 11.24], [9.05, 9.72, 13.28], [7.24, 7.11, 14.6], [10.79, 9.69, 16.13], [9.04, 6.64, 17.73], [10.49, 10.86, 33.25], [9.4, 1.95, 31.5], [8.32, 9.75, 31.47], [7.23, 0.84, 29.62], [10.48, 10.85, 28.38], [9.4, 1.95, 26.52], [8.31, 9.74, 26.49], [7.23, 0.84, 24.63], [10.74, 0.11, 23.38], [9.47, 1.95, 21.36], [9.64, 8.99, 21.9], [7.15, 0.27, 20.22], [1.81, 6.41, 33.25], [0.71, 8.63, 31.5], [10.5, 5.3, 31.47], [9.4, 7.51, 29.62], [1.8, 6.4, 28.38], [0.71, 8.63, 26.52], [10.48, 5.29, 26.49], [9.4, 7.51, 24.63], [1.58, 7.47, 21.72], [1.67, 0.44, 21.01], [9.76, 6.09, 20.84], [10.41, 9.88, 19.02], [6.15, 8.64, 33.25], [5.05, 10.86, 31.5], [3.98, 7.52, 31.47], [2.88, 9.74, 29.62], [6.14, 8.63, 28.38], [5.05, 10.85, 26.52], [3.97, 7.51, 26.49], [2.89, 9.74, 24.63], [5.64, 7.22, 22.03], [4.82, 10.11, 22.04], [3.74, 5.83, 20.19], [3.95, 9.85, 19.15], [8.32, 4.19, 33.25], [7.22, 6.41, 31.5], [6.15, 3.07, 31.47], [5.05, 5.29, 29.62], [8.31, 4.18, 28.38], [7.23, 6.4, 26.52], [6.14, 3.06, 26.49], [5.06, 5.29, 24.63], [8.79, 4.37, 23.08], [7.54, 8.27, 20.03], [6.39, 3.1, 21.84], [6.68, 4.27, 19.07], [3.98, 1.96, 33.25], [2.88, 4.18, 31.5], [1.81, 0.85, 31.47], [0.71, 3.06, 29.62], [3.97, 1.95, 28.38], [2.88, 4.18, 26.52], [1.8, 0.84, 26.49], [0.71, 3.06, 24.63], [4.0, 1.75, 22.98], [1.72, 4.49, 22.12], [3.49, 2.81, 20.12], [0.41, 3.77, 19.27]], "relaxed_positions_A": [[1.8, 4.17, 7.07], [3.6, 1.39, 8.18], [3.61, 4.17, 10.15], [1.81, 1.39, 11.24], [1.77, 4.16, 13.25], [10.83, 1.43, 14.36], [3.53, 4.26, 17.07], [1.82, 0.99, 17.74], [1.8, 9.73, 7.07], [3.6, 6.95, 8.18], [3.61, 9.73, 10.15], [1.81, 6.95, 11.24], [1.85, 9.75, 13.24], [0.04, 6.9, 14.41], [3.69, 9.7, 16.11], [1.71, 7.4, 18.08], [5.42, 4.17, 7.07], [7.22, 1.39, 8.18], [7.23, 4.17, 10.15], [5.43, 1.39, 11.24], [5.44, 4.17, 13.31], [3.58, 1.61, 14.56], [7.13, 4.15, 16.05], [5.41, 1.43, 17.64], [5.42, 9.73, 7.07], [7.22, 6.95, 8.18], [7.23, 9.73, 10.15], [5.43, 6.95, 11.24], [5.39, 9.75, 13.33], [3.57, 6.75, 14.57], [7.4, 9.79, 16.93], [5.48, 7.08, 17.8], [9.04, 4.17, 7.07], [10.84, 1.39, 8.18], [10.85, 4.17, 10.15], [9.05, 1.39, 11.24], [9.03, 4.21, 13.3], [7.29, 1.19, 14.51], [0.17, 4.12, 16.23], [9.04, 1.66, 17.81], [9.04, 9.73, 7.07], [10.84, 6.95, 8.18], [10.85, 9.73, 10.15], [9.05, 6.95, 11.24], [9.08, 9.7, 13.24], [7.22, 7.17, 14.54], [10.78, 9.72, 16.02], [9.03, 6.65, 17.6], [10.47, 10.85, 33.26], [9.38, 1.94, 31.51], [8.3, 9.74, 31.48], [7.21, 0.82, 29.63], [10.47, 10.84, 28.39], [9.38, 1.94, 26.53], [8.29, 9.73, 26.5], [7.21, 0.82, 24.64], [10.86, 0.1, 23.26], [9.42, 1.91, 21.34], [9.57, 9.02, 21.88], [7.16, 0.3, 20.09], [1.79, 6.4, 33.26], [0.69, 8.62, 31.51], [10.48, 5.28, 31.48], [9.38, 7.5, 29.63], [1.78, 6.39, 28.39], [0.69, 8.61, 26.53], [10.47, 5.28, 26.5], [9.38, 7.5, 24.64], [1.56, 7.48, 21.55], [1.69, 0.45, 20.87], [9.79, 6.1, 20.7], [10.38, 9.82, 18.92], [6.13, 8.63, 33.26], [5.03, 10.84, 31.51], [3.96, 7.51, 31.48], [2.86, 9.73, 29.63], [6.12, 8.61, 28.39], [5.04, 10.84, 26.53], [3.95, 7.5, 26.5], [2.87, 9.73, 24.64], [5.67, 7.17, 21.94], [4.89, 10.07, 22.01], [3.73, 5.85, 20.08], [4.01, 9.85, 19.04], [8.3, 4.18, 33.26], [7.21, 6.39, 31.51], [6.13, 3.06, 31.48], [5.04, 5.28, 29.63], [8.29, 4.16, 28.39], [7.21, 6.39, 26.53], [6.12, 3.05, 26.5], [5.04, 5.27, 24.64], [8.7, 4.4, 22.96], [7.55, 8.28, 19.94], [6.29, 3.17, 21.78], [6.69, 4.23, 18.95], [3.96, 1.95, 33.26], [2.86, 4.17, 31.51], [1.79, 0.83, 31.48], [0.69, 3.05, 29.63], [3.95, 1.94, 28.39], [2.86, 4.16, 26.53], [1.78, 0.83, 26.5], [0.69, 3.05, 24.64], [3.9, 1.71, 22.9], [1.82, 4.52, 22.13], [3.52, 2.81, 20.03], [0.42, 3.64, 19.27]], "largest_force_eV_per_A": 0.051}, "notes_on_the_results": {"warnings": ["The joined cell has rearranged, moving an atom of In in InBi by 3.2 Å, and another search could end elsewhere.", "The calculated cell of InBi differs in shape from its measured one by over 5%, so the fit and the strains may not be the real crystal's.", "In the joined cell, through much of the slab of InBi, some distances between neighbours have changed by about 0.5 Å beyond any strain, so it may no longer have the structure that is named."]}, "run_times": ["structure search with the learned potential PET-MAD and D3 (108 atoms): 118 s on 16 vCPUs (AMD EPYC).", "r²SCAN+rVV10 relaxation of a slab in our DFT code, 3 runs (48 to 108 atoms): 62 to 601 s each on 16 vCPUs (Intel Xeon).", "r²SCAN+rVV10 single point of a slab in our DFT code (108 atoms): 266 s on 60 vCPUs (AMD EPYC).", "r²SCAN+rVV10 single point of a slab in our DFT code, 2 runs (48 to 60 atoms): 48 to 106 s each on 16 vCPUs (Intel Xeon)."]}